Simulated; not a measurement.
{"material": "ScAs on AlSb(001)", "family": "semiconductors under one contact", "design": {"semiconductor": "AlSb", "face": "(001)", "contact": "ScAs"}, "name": "ScAs on AlSb(001)", "semiconductor": "AlSb", "semiconductor_face": "(001)", "contact": "ScAs", "contact_structure": "rock salt", "contact_space_group": "Fm-3m", "spin": "none, so any magnetic order is left out", "terminating_element": null, "segregated_element": null, "method": "Periodic cells of alternating semiconductor and contact, each with two interfaces and its own orientation of the contact, which takes the strain. The learned potential PET-MAD chose each cell's endings and arrangement. Our DFT code then relaxed all but the semiconductor's middle in r²SCAN (PAW, 480 eV). A barrier joins r²SCAN's Fermi level to the bulk's HSE06 band edges through the electrostatic potential in that middle, with spin–orbit coupling in the valence edge. It and the interface energy are means of the cell's two interfaces. The interface energy is against the bulk semiconductor and the strained contact, whose strain energy is the learned potential's, at the chemical potentials given, which are in the middle of any range that is left free, and against the pure element for any added atoms. That with no reservoir has each cell at the potentials that favour it least, of those that the two crystals allow. A relaxation has settled once its forces are under 0.12 eV/Å and the next step promises under 0.03 eV, or once they are under 0.35 eV/Å and two steps have gained under 0.03 eV.", "check_against_measurements": {"summary": "The calculated electron barriers were compared with 84 published values, for cleanly laid metals and a few silicides on 16 semiconductors, and their difference between two semiconductors under one contact was 0.42 eV off (root mean square), or 0.38 eV without two partly finished cases. Diamond, SiC, GaN and ZnO were then set aside, as their barriers had been 0.6 to 1.2 eV off in separate checks of changing the contact, and on the other eleven it was 0.30 eV off, against 0.58 eV for predicting none, with barriers that were 0.16 eV too low on average, and nearly 0.4 eV on ZnS, ZnTe and CdTe. The difference between two contacts on one III–V crystal was worse than predicting none, and so was that between two nitrides or other such compounds on Si or Ge. On Ge, counting a later comparison, six of the seven contacts that were calculated under 0.35 eV measure 0.49 to 0.60. The ordered alloys, InAs, GaSb, AlSb, AlP, BP, BAs, BeTe, CdSe, the polar faces of CdS, compound contacts on any of these but Si and Ge, hole barriers, interface energies and the effect of changing the face are unchecked.", "properties": {"electron barrier": {"bar": "missed, with an error in a change of 0.42 eV, against a bar of 0.40 and 1.50 for predicting no change, once two partly finished cases are counted", "least_change_taken_as_resolved": "0.45 eV"}}, "failed": {"a barrier's change between two contacts on one III–V crystal": "an error in a change of 0.22 eV, against a bar of 0.40 and 0.17 for predicting no change", "a barrier's change between two nitrides or other such compounds on Si or Ge": "an error in a change of 0.36 eV, against a bar of 0.40 and 0.26 for predicting no change"}}, "notes": ["with one cell, the barrier is that of the arrangement found, and another search could give a different one", "arsenic's chemical potential is against its layers as r²SCAN relaxed them, which lie much further apart than in grey arsenic", "every interface is clean and at 0 K; the search lets the outer 3 to 4 Å of each crystal mix, which for a reactive metal can take up most or all of the contact, as that may be only 11 Å thick", "the search is short and can miss the lowest arrangement, and the barriers have no image lowering or band bending", "the k-mesh is shifted to leave out the zone's centre, so states at a band's very edge aren't sampled; a negative barrier means that the Fermi level lies in the band, and its size is rough", "VASP supplied the band edges' small steps from the k-mesh to the true extrema, and the spin–orbit shift"], "electron_barrier_eV": 0.49, "hole_barrier_eV": 1.08, "hse06_band_gap_eV": 1.57, "interface_energy_J_per_m2": 0.92, "interface_energy_with_no_reservoir_J_per_m2": 0.92, "values_are": "means over the cells", "cells_without_a_result": 0, "barrier_standard_error_eV": 0.14, "barrier_standard_error_is": "from the 0.14 eV by which such a contact's cells usually scatter", "chemical_potentials_against_the_elements_eV": {"Al": -0.27, "Sb": -0.27, "Sc": -1.61, "As": -1.61}, "cells": [{"contact_face": "(100)", "contact_strains_percent": [1.0, 1.0], "area_angstrom2": 76.4, "formula": "Al34As30Sb34Sc30", "electron_barrier_eV": 0.49, "hole_barrier_eV": 1.08, "interface_energy_J_per_m2": 0.92, "k_mesh": [4, 4, 1], "largest_force_eV_per_angstrom": 0.059, "relaxation_settled": true, "thickest_mixed_layer_angstrom": 0.0, "contact_atoms": 60, "contact_atoms_over_3.6_angstrom_from_the_semiconductors": 44, "structure_from_the_learned_potential": {"lattice_angstrom": [[8.74, 0.0, 0.0], [0.0, 8.74, 0.0], [-0.72, 3.947, 43.094]], "species": ["As", "As", "As", "As", "As", "Sc", "Sc", "Sc", "Sc", "Sc", "Sc", "Sc", "Sc", "Sc", "Sc", "As", "As", "As", "As", "As", "Al", "Al", "Al", "Sb", "Sb", "Sb", "Sb", "Sb", "Al", "Al", "Al", "Al", "Sb", "Sb", "Sb", "Sb", "Al", "Al", "Al", "Al", "Sb", "Sb", "Sb", "Sb", "Al", "Al", "Al", "Al", "Sb", "Sb", "Sb", "Sb", "Al", "Al", "Al", "Al", "Sb", "Sb", "Sb", "Sb", "Al", "Al", "Al", "Al", "Sb", "Sb", "Sb", "Sb", "Al", "Al", "Al", "Al", "Sb", "Sb", "Sb", "Sb", "Al", "Al", "Al", "Al", "Sb", "Sb", "Sb", "Sb", "Sb", "Al", "Al", "Al", "As", "As", "As", "As", "As", "Sc", "Sc", "Sc", "Sc", "Sc", "Sc", "Sc", "Sc", "Sc", "Sc", "As", "As", "As", "As", "As", "Sc", "As", "Sc", "As", "Sc", "As", "Sc", "As", "Sc", "As", "Sc", "As", "Sc", "As", "Sc", "As", "Sc", "As", "Sc", "As"], "cartesian_positions_angstrom": [[4.506, 2.94, -16.752], [2.751, 6.388, -16.708], [0.978, 1.165, -16.682], [6.242, 8.18, -16.677], [8.006, 4.65, -16.652], [7.1, 2.057, -16.687], [0.122, 7.276, -16.672], [5.383, 5.577, -16.681], [3.618, 0.292, -16.669], [1.89, 3.755, -16.671], [4.504, 2.899, -14.161], [2.686, 6.43, -14.071], [1.007, 1.086, -14.063], [6.276, 8.183, -14.026], [8.031, 4.692, -14.016], [0.096, 7.277, -13.882], [3.62, 0.286, -13.877], [5.424, 5.563, -13.804], [7.125, 2.074, -13.769], [1.892, 3.699, -13.751], [3.018, 2.363, -11.754], [5.811, 2.24, -11.582], [5.5, 6.324, -11.38], [2.827, 6.506, -11.227], [6.418, 8.681, -10.295], [6.562, 4.295, -10.029], [2.188, 0.272, -10.07], [2.268, 4.158, -9.808], [8.634, 0.023, -8.66], [4.378, 0.027, -8.518], [8.717, 4.376, -8.461], [4.47, 4.328, -8.342], [4.371, 6.589, -6.953], [4.393, 2.132, -6.89], [-0.003, 6.615, -7.017], [-0.026, 2.15, -6.995], [6.555, 2.185, -5.408], [6.555, 6.555, -5.408], [2.185, 2.185, -5.408], [2.185, 6.555, -5.408], [6.555, 4.37, -3.863], [6.555, 0.0, -3.863], [2.185, 4.37, -3.863], [2.185, 0.0, -3.863], [0.0, 0.0, -2.318], [0.0, 4.37, -2.318], [4.37, 0.0, -2.318], [4.37, 4.37, -2.318], [0.0, 2.185, -0.772], [0.0, 6.555, -0.772], [4.37, 2.185, -0.772], [4.37, 6.555, -0.772], [2.185, 6.555, 0.772], [2.185, 2.185, 0.772], [6.555, 6.555, 0.772], [6.555, 2.185, 0.772], [2.185, 0.0, 2.318], [2.185, 4.37, 2.318], [6.555, 0.0, 2.318], [6.555, 4.37, 2.318], [4.37, 4.37, 3.863], [4.37, 0.0, 3.863], [0.0, 4.37, 3.863], [0.0, 0.0, 3.863], [4.37, 6.555, 5.408], [4.37, 2.185, 5.408], [0.0, 6.555, 5.408], [0.0, 2.185, 5.408], [6.57, 2.181, 6.962], [6.566, 6.563, 6.965], [2.175, 2.152, 6.906], [2.169, 6.579, 6.953], [2.132, 4.331, 8.393], [6.593, 4.369, 8.496], [2.147, 0.035, 8.545], [6.617, 0.007, 8.572], [4.317, 4.259, 9.864], [4.374, 0.024, 10.008], [0.041, 4.351, 10.042], [0.024, 0.106, 10.213], [4.164, 6.462, 11.332], [4.29, 2.181, 11.571], [0.279, 6.541, 11.599], [8.675, 2.325, 11.838], [6.512, 5.915, 12.761], [6.32, 3.247, 12.92], [2.234, 2.934, 13.125], [2.375, 5.719, 13.28], [3.689, 6.851, 15.279], [2.068, 1.618, 15.306], [5.553, 3.319, 15.339], [7.269, 8.647, 15.416], [0.275, 5.12, 15.42], [4.686, 0.713, 15.555], [8.178, 2.467, 15.558], [1.076, 7.733, 15.596], [6.423, 6.056, 15.607], [2.889, 4.239, 15.7], [3.741, 6.855, 18.196], [0.278, 5.125, 18.206], [7.265, 8.621, 18.206], [5.566, 3.361, 18.212], [2.044, 1.642, 18.22], [4.638, 0.737, 18.189], [8.166, 2.5, 18.213], [1.152, 7.764, 18.219], [6.374, 5.992, 18.244], [2.926, 4.237, 18.289], [2.905, 4.244, 20.993], [7.271, 8.615, 20.943], [8.151, 2.496, 20.961], [3.773, 6.87, 20.92], [4.655, 0.747, 20.954], [0.28, 5.12, 20.942], [1.15, 7.739, 20.964], [5.531, 3.364, 20.935], [6.4, 5.992, 20.969], [2.033, 1.619, 20.935], [0.281, 5.113, 23.668], [4.659, 0.752, 23.691], [5.528, 3.369, 23.667], [1.152, 7.735, 23.697], [2.03, 1.616, 23.66], [6.399, 5.993, 23.696], [7.278, 8.614, 23.675], [2.902, 4.242, 23.701], [3.776, 6.868, 23.633], [8.148, 2.491, 23.691]]}, "structure_relaxed_in_r2scan": {"lattice_angstrom": [[8.74, 0.0, 0.0], [0.0, 8.74, 0.0], [-0.709, 3.943, 43.092]], "species": ["As", "As", "As", "As", "As", "Sc", "Sc", "Sc", "Sc", "Sc", "Sc", "Sc", "Sc", "Sc", "Sc", "As", "As", "As", "As", "As", "Al", "Al", "Al", "Sb", "Sb", "Sb", "Sb", "Sb", "Al", "Al", "Al", "Al", "Sb", "Sb", "Sb", "Sb", "Al", "Al", "Al", "Al", "Sb", "Sb", "Sb", "Sb", "Al", "Al", "Al", "Al", "Sb", "Sb", "Sb", "Sb", "Al", "Al", "Al", "Al", "Sb", "Sb", "Sb", "Sb", "Al", "Al", "Al", "Al", "Sb", "Sb", "Sb", "Sb", "Al", "Al", "Al", "Al", "Sb", "Sb", "Sb", "Sb", "Al", "Al", "Al", "Al", "Sb", "Sb", "Sb", "Sb", "Sb", "Al", "Al", "Al", "As", "As", "As", "As", "As", "Sc", "Sc", "Sc", "Sc", "Sc", "Sc", "Sc", "Sc", "Sc", "Sc", "As", "As", "As", "As", "As", "Sc", "As", "Sc", "As", "Sc", "As", "Sc", "As", "Sc", "As", "Sc", "As", "Sc", "As", "Sc", "As", "Sc", "As", "Sc", "As"], "cartesian_positions_angstrom": [[4.503, 2.943, -16.762], [2.752, 6.406, -16.725], [0.977, 1.176, -16.697], [6.231, 8.18, -16.693], [7.996, 4.661, -16.668], [7.098, 2.058, -16.722], [0.117, 7.291, -16.699], [5.372, 5.567, -16.733], [3.608, 0.31, -16.702], [1.887, 3.776, -16.708], [4.512, 2.912, -14.188], [2.672, 6.44, -14.121], [0.995, 1.108, -14.103], [6.275, 8.192, -14.087], [8.03, 4.709, -14.061], [0.099, 7.293, -13.864], [3.607, 0.302, -13.852], [5.403, 5.58, -13.802], [7.117, 2.083, -13.764], [1.895, 3.72, -13.758], [3.038, 2.304, -11.81], [5.815, 2.218, -11.606], [5.521, 6.326, -11.406], [2.844, 6.522, -11.234], [6.425, 8.674, -10.268], [6.55, 4.286, -10.03], [2.199, 0.255, -10.041], [2.255, 4.153, -9.845], [8.627, 0.017, -8.648], [4.388, 0.012, -8.502], [8.713, 4.373, -8.473], [4.446, 4.326, -8.368], [4.372, 6.572, -6.938], [4.393, 2.136, -6.886], [-0.005, 6.604, -7.003], [-0.024, 2.152, -6.983], [6.555, 2.185, -5.408], [6.555, 6.555, -5.408], [2.185, 2.185, -5.408], [2.185, 6.555, -5.408], [6.555, 4.37, -3.863], [6.555, 0.0, -3.863], [2.185, 4.37, -3.863], [2.185, 0.0, -3.863], [0.0, 0.0, -2.318], [0.0, 4.37, -2.318], [4.37, 0.0, -2.318], [4.37, 4.37, -2.318], [0.0, 2.185, -0.772], [0.0, 6.555, -0.772], [4.37, 2.185, -0.772], [4.37, 6.555, -0.772], [2.185, 6.555, 0.772], [2.185, 2.185, 0.772], [6.555, 6.555, 0.772], [6.555, 2.185, 0.772], [2.185, 0.0, 2.318], [2.185, 4.37, 2.318], [6.555, 0.0, 2.318], [6.555, 4.37, 2.318], [4.37, 4.37, 3.863], [4.37, 0.0, 3.863], [0.0, 4.37, 3.863], [0.0, 0.0, 3.863], [4.37, 6.555, 5.408], [4.37, 2.185, 5.408], [0.0, 6.555, 5.408], [0.0, 2.185, 5.408], [6.568, 2.175, 6.964], [6.564, 6.566, 6.969], [2.175, 2.152, 6.915], [2.17, 6.572, 6.961], [2.133, 4.328, 8.4], [6.575, 4.366, 8.482], [2.147, 0.029, 8.533], [6.606, 0.006, 8.563], [4.316, 4.287, 9.893], [4.368, 0.028, 10.023], [0.022, 4.345, 10.034], [0.018, 0.114, 10.204], [4.149, 6.476, 11.377], [4.279, 2.194, 11.571], [0.257, 6.534, 11.579], [8.669, 2.318, 11.811], [6.519, 5.898, 12.769], [6.32, 3.222, 12.946], [2.211, 2.926, 13.149], [2.304, 5.701, 13.346], [3.706, 6.848, 15.291], [2.07, 1.625, 15.305], [5.568, 3.34, 15.34], [7.28, 8.644, 15.404], [0.288, 5.135, 15.394], [4.696, 0.713, 15.599], [8.179, 2.467, 15.626], [1.095, 7.747, 15.643], [6.426, 6.068, 15.658], [2.899, 4.232, 15.727], [3.761, 6.855, 18.24], [0.295, 5.133, 18.246], [7.275, 8.623, 18.239], [5.552, 3.368, 18.268], [2.047, 1.643, 18.26], [4.648, 0.746, 18.206], [8.166, 2.51, 18.233], [1.161, 7.763, 18.236], [6.392, 5.99, 18.262], [2.927, 4.237, 18.299], [2.905, 4.25, 21.0], [7.277, 8.62, 20.94], [8.154, 2.503, 20.976], [3.779, 6.874, 20.924], [4.656, 0.744, 20.971], [0.284, 5.125, 20.942], [1.16, 7.748, 20.981], [5.535, 3.368, 20.943], [6.402, 5.997, 20.987], [2.036, 1.625, 20.937], [0.283, 5.121, 23.652], [4.662, 0.754, 23.684], [5.525, 3.373, 23.654], [1.155, 7.741, 23.694], [2.03, 1.627, 23.643], [6.403, 5.997, 23.694], [7.285, 8.616, 23.658], [2.904, 4.246, 23.701], [3.78, 6.866, 23.627], [8.15, 2.497, 23.694]]}}], "run_times": ["structure search with the learned potential PET-MAD (128 atoms): 604 s on 16 vCPUs (AMD EPYC).", "r²SCAN relaxation in our DFT code (128 atoms): 180 s on 16 vCPUs (Intel Xeon).", "r²SCAN single point in our DFT code (128 atoms): 812 s on 16 vCPUs (AMD EPYC)."]}